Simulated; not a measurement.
{"formula": "Ac2HfP2N6", "space_group": "R-3m", "property": "band gap", "method": {"name": "HSE06, without phonons or spin–orbit coupling, but for the values that name the coupling", "program": "dft", "known_error": "In our tests on 150 semiconductors to which it gave 1 to 4 eV, HSE06 missed the measured gap by 0.3 eV on average, and was up to about 1 eV too narrow in ionic ones."}, "notes": ["The change that spin–orbit coupling makes to the gap is from HSE06 made self-consistent with it.", "In our tests on 16 gaps under 4 eV, HSE06 with the coupling was 0.2 eV narrower than measured on average, and it can be 1 eV narrower in an ionic crystal.", "Coordinates of k are in the reciprocal axes of the conventional cell."], "values": {"band_gap_eV": 2.83, "gap_type": "indirect", "valence_top_at": "zone-boundary point k = (0, 0, 1.5)", "conduction_bottom_at": "Γ", "least_direct_gap_eV": 3.25, "least_direct_gap_at": "Γ", "band_gap_with_spin_orbit_eV": 2.73, "least_direct_gap_with_spin_orbit_eV": 3.15}, "structure": {"cell": {"a": 5.686, "c": 16.475}, "sites": [["Ac", "6c", 0, 0, 0.2332], ["Hf", "3a", 0, 0, 0], ["P", "6c", 0, 0, 0.4363], ["N", "18h", 0.1593, 0.8407, 0.588]], "relaxed_in": "r²SCAN", "starting_structure": "a calculated one from the Alexandria database"}, "ground_state": {"method": "r²SCAN", "program": "dft", "energy_above_hull_meV_per_atom": 0, "band_gap_eV": 2.2, "band_gap_with_spin_orbit_eV": 2.08, "magnetic_order": "none"}, "run_times": {"this_property": ["HSE06 single point with band energies, 2 runs (11 atoms, bands at 1 k-point): 8 s (25 k-points) and 16 s (4×4×4 k-mesh) on 16 vCPUs.", "HSE06+SOC single point with band energies (11 atoms, 25 k-points, bands at 1 k-point): 2.9 min on 32 vCPUs (Intel Xeon).", "Together these used 99 vCPU-minutes."]}}